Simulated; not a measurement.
{"series": "Responses to fields and strains: GaN with 4 Zn on cation sites and 4 X on cation sites, in a cell of 48 formula units, stress-free", "what_changes": "the element X", "about": "These values are gathered from the members' own records, and the series may have further members that aren't given here. A pair of members is compared in the methods that have both. The methods disagree on it if two put it in opposite orders, each by more than any stated margin, and it's otherwise too close to tell if one is within that margin. Signs are counted likewise. A percentage is null where the mean size is within the margin. Agreement between methods doesn't show that they're right.", "quantities": [{"quantity": "the wurtzite phase's static permittivity along c", "methods_and_checks": ["DFT, for one domain at 0 K, from structures that the learned potential PET-MAD proposed. Each functional has its own relaxations. Against measurements, the static permittivity of stress-free cells in r²SCAN+rVV10 had errors of +0 to +1% (2 values) in GaN."], "members": [{"member": "Ti", "r²SCAN+rVV10": 12.26, "r²SCAN": 12.38, "PBEsol": 13.12, "LDA": 12.62, "HSE06": 11.96}, {"member": "Zr", "r²SCAN+rVV10": 12.95, "r²SCAN": 13.07, "PBEsol": 13.79, "LDA": 13.29, "HSE06": 12.85}, {"member": "Hf", "r²SCAN+rVV10": 12.41, "r²SCAN": 12.5, "PBEsol": 13.17, "LDA": 12.65, "HSE06": 12.37}, {"member": "Si", "r²SCAN+rVV10": 10.88, "r²SCAN": 10.99, "PBEsol": 11.59, "LDA": 11.09, "HSE06": 10.65}, {"member": "Ge", "r²SCAN+rVV10": 10.96, "r²SCAN": 11.07, "PBEsol": 11.71, "LDA": 11.19, "HSE06": 10.66}, {"member": "Sn", "r²SCAN+rVV10": 11.53, "r²SCAN": 11.62, "PBEsol": 12.4, "LDA": 11.82, "HSE06": 11.12}], "agreement": {"margin": 0.05, "all methods": {"on_each_member's_sign": {"agree": 6, "disagree": 0}, "on_each_pair's_order": {"agree": 13, "disagree": 0, "too_close_to_tell": 2}}, "r²SCAN against r²SCAN+rVV10": {"on_each_member's_sign": {"agree": 6, "disagree": 0}, "on_each_pair's_order": {"agree": 15, "disagree": 0}, "mean_difference": 0.107, "mean_absolute_difference_as_percent_of_the_mean_size": 0.9, "mean_absolute_difference_in_changes_between_members_as_percent_of_their_mean_size": 1.6}, "PBEsol against r²SCAN+rVV10": {"on_each_member's_sign": {"agree": 6, "disagree": 0}, "on_each_pair's_order": {"agree": 14, "disagree": 0, "too_close_to_tell": 1}, "mean_difference": 0.798, "mean_absolute_difference_as_percent_of_the_mean_size": 6.7, "mean_absolute_difference_in_changes_between_members_as_percent_of_their_mean_size": 7.8}, "LDA against r²SCAN+rVV10": {"on_each_member's_sign": {"agree": 6, "disagree": 0}, "on_each_pair's_order": {"agree": 14, "disagree": 0, "too_close_to_tell": 1}, "mean_difference": 0.278, "mean_absolute_difference_as_percent_of_the_mean_size": 2.4, "mean_absolute_difference_in_changes_between_members_as_percent_of_their_mean_size": 7.3}, "HSE06 against r²SCAN+rVV10": {"on_each_member's_sign": {"agree": 6, "disagree": 0}, "on_each_pair's_order": {"agree": 14, "disagree": 0, "too_close_to_tell": 1}, "mean_difference": -0.23, "mean_absolute_difference_as_percent_of_the_mean_size": 1.9, "mean_absolute_difference_in_changes_between_members_as_percent_of_their_mean_size": 16.3}}}, {"quantity": "the wurtzite phase's e33, in C/m²", "methods_and_checks": ["DFT, for one domain at 0 K, from structures that the learned potential PET-MAD proposed. Each functional has its own relaxations. This quantity wasn't checked against measurements in GaN."], "members": [{"member": "Ti", "r²SCAN+rVV10": 0.9, "r²SCAN": 0.83, "PBEsol": 0.87, "LDA": 0.94, "HSE06": 0.85}, {"member": "Zr", "r²SCAN+rVV10": 1.2, "r²SCAN": 1.12, "PBEsol": 1.19, "LDA": 1.27, "HSE06": 1.18}, {"member": "Hf", "r²SCAN+rVV10": 1.19, "r²SCAN": 1.11, "PBEsol": 1.15, "LDA": 1.22, "HSE06": 1.19}, {"member": "Si", "r²SCAN+rVV10": 0.74, "r²SCAN": 0.67, "PBEsol": 0.71, "LDA": 0.78, "HSE06": 0.71}, {"member": "Ge", "r²SCAN+rVV10": 0.76, "r²SCAN": 0.68, "PBEsol": 0.72, "LDA": 0.79, "HSE06": 0.72}, {"member": "Sn", "r²SCAN+rVV10": 0.92, "r²SCAN": 0.85, "PBEsol": 0.88, "LDA": 0.95, "HSE06": 0.88}], "agreement": {"margin": 0.015, "all methods": {"on_each_member's_sign": {"agree": 6, "disagree": 0}, "on_each_pair's_order": {"agree": 12, "disagree": 0, "too_close_to_tell": 3}}, "r²SCAN against r²SCAN+rVV10": {"on_each_member's_sign": {"agree": 6, "disagree": 0}, "on_each_pair's_order": {"agree": 13, "disagree": 0, "too_close_to_tell": 2}, "mean_difference": -0.075, "mean_absolute_difference_as_percent_of_the_mean_size": 7.9, "mean_absolute_difference_in_changes_between_members_as_percent_of_their_mean_size": 2.5}, "PBEsol against r²SCAN+rVV10": {"on_each_member's_sign": {"agree": 6, "disagree": 0}, "on_each_pair's_order": {"agree": 12, "disagree": 0, "too_close_to_tell": 3}, "mean_difference": -0.0317, "mean_absolute_difference_as_percent_of_the_mean_size": 3.3, "mean_absolute_difference_in_changes_between_members_as_percent_of_their_mean_size": 5.3}, "LDA against r²SCAN+rVV10": {"on_each_member's_sign": {"agree": 6, "disagree": 0}, "on_each_pair's_order": {"agree": 12, "disagree": 0, "too_close_to_tell": 3}, "mean_difference": 0.04, "mean_absolute_difference_as_percent_of_the_mean_size": 4.2, "mean_absolute_difference_in_changes_between_members_as_percent_of_their_mean_size": 6.6}, "HSE06 against r²SCAN+rVV10": {"on_each_member's_sign": {"agree": 6, "disagree": 0}, "on_each_pair's_order": {"agree": 13, "disagree": 0, "too_close_to_tell": 2}, "mean_difference": -0.03, "mean_absolute_difference_as_percent_of_the_mean_size": 3.2, "mean_absolute_difference_in_changes_between_members_as_percent_of_their_mean_size": 8.9}}}, {"quantity": "the wurtzite phase's d33 with its plane clamped, in pm/V", "methods_and_checks": ["DFT, for one domain at 0 K, from structures that the learned potential PET-MAD proposed. Each functional has its own relaxations. This quantity wasn't checked against measurements in GaN."], "members": [{"member": "Ti", "r²SCAN+rVV10": 2.54, "r²SCAN": 2.34, "PBEsol": 2.58, "LDA": 2.62, "HSE06": 2.39}, {"member": "Zr", "r²SCAN+rVV10": 3.59, "r²SCAN": 3.4, "PBEsol": 3.77, "LDA": 3.76, "HSE06": 3.57}, {"member": "Hf", "r²SCAN+rVV10": 3.55, "r²SCAN": 3.34, "PBEsol": 3.63, "LDA": 3.6, "HSE06": 3.57}, {"member": "Si", "r²SCAN+rVV10": 1.88, "r²SCAN": 1.72, "PBEsol": 1.91, "LDA": 1.95, "HSE06": 1.81}, {"member": "Ge", "r²SCAN+rVV10": 1.95, "r²SCAN": 1.79, "PBEsol": 1.96, "LDA": 2.0, "HSE06": 1.88}, {"member": "Sn", "r²SCAN+rVV10": 2.53, "r²SCAN": 2.35, "PBEsol": 2.53, "LDA": 2.55, "HSE06": 2.42}], "agreement": {"margin": 0.05, "all methods": {"on_each_member's_sign": {"agree": 6, "disagree": 0}, "on_each_pair's_order": {"agree": 12, "disagree": 0, "too_close_to_tell": 3}}, "r²SCAN against r²SCAN+rVV10": {"on_each_member's_sign": {"agree": 6, "disagree": 0}, "on_each_pair's_order": {"agree": 13, "disagree": 0, "too_close_to_tell": 2}, "mean_difference": -0.183, "mean_absolute_difference_as_percent_of_the_mean_size": 6.9, "mean_absolute_difference_in_changes_between_members_as_percent_of_their_mean_size": 2.8}, "PBEsol against r²SCAN+rVV10": {"on_each_member's_sign": {"agree": 6, "disagree": 0}, "on_each_pair's_order": {"agree": 12, "disagree": 0, "too_close_to_tell": 3}, "mean_difference": 0.0567, "mean_absolute_difference_as_percent_of_the_mean_size": 2.1, "mean_absolute_difference_in_changes_between_members_as_percent_of_their_mean_size": 8.4}, "LDA against r²SCAN+rVV10": {"on_each_member's_sign": {"agree": 6, "disagree": 0}, "on_each_pair's_order": {"agree": 12, "disagree": 0, "too_close_to_tell": 3}, "mean_difference": 0.0733, "mean_absolute_difference_as_percent_of_the_mean_size": 2.7, "mean_absolute_difference_in_changes_between_members_as_percent_of_their_mean_size": 6.4}, "HSE06 against r²SCAN+rVV10": {"on_each_member's_sign": {"agree": 6, "disagree": 0}, "on_each_pair's_order": {"agree": 13, "disagree": 0, "too_close_to_tell": 2}, "mean_difference": -0.0667, "mean_absolute_difference_as_percent_of_the_mean_size": 2.7, "mean_absolute_difference_in_changes_between_members_as_percent_of_their_mean_size": 8.4}}}, {"quantity": "the wurtzite phase's thickness coupling kt², in %", "methods_and_checks": ["DFT, for one domain at 0 K, from structures that the learned potential PET-MAD proposed. Each functional has its own relaxations. This quantity wasn't checked against measurements in GaN."], "members": [{"member": "Ti", "r²SCAN+rVV10": 2.1, "r²SCAN": 1.7, "PBEsol": 1.9, "LDA": 2.2, "HSE06": 1.9}, {"member": "Zr", "r²SCAN+rVV10": 3.6, "r²SCAN": 3.2, "PBEsol": 3.5, "LDA": 3.9, "HSE06": 3.6}, {"member": "Hf", "r²SCAN+rVV10": 3.7, "r²SCAN": 3.2, "PBEsol": 3.5, "LDA": 3.8, "HSE06": 3.7}, {"member": "Si", "r²SCAN+rVV10": 1.4, "r²SCAN": 1.2, "PBEsol": 1.3, "LDA": 1.5, "HSE06": 1.3}, {"member": "Ge", "r²SCAN+rVV10": 1.5, "r²SCAN": 1.2, "PBEsol": 1.3, "LDA": 1.6, "HSE06": 1.4}, {"member": "Sn", "r²SCAN+rVV10": 2.2, "r²SCAN": 1.9, "PBEsol": 2.0, "LDA": 2.3, "HSE06": 2.1}], "agreement": {"margin": 0.15, "all methods": {"on_each_member's_sign": {"agree": 6, "disagree": 0}, "on_each_pair's_order": {"agree": 12, "disagree": 0, "too_close_to_tell": 3}}, "r²SCAN against r²SCAN+rVV10": {"on_each_member's_sign": {"agree": 6, "disagree": 0}, "on_each_pair's_order": {"agree": 12, "disagree": 0, "too_close_to_tell": 3}, "mean_difference": -0.35, "mean_absolute_difference_as_percent_of_the_mean_size": 14.5, "mean_absolute_difference_in_changes_between_members_as_percent_of_their_mean_size": 10.6}, "PBEsol against r²SCAN+rVV10": {"on_each_member's_sign": {"agree": 6, "disagree": 0}, "on_each_pair's_order": {"agree": 12, "disagree": 0, "too_close_to_tell": 3}, "mean_difference": -0.167, "mean_absolute_difference_as_percent_of_the_mean_size": 6.9, "mean_absolute_difference_in_changes_between_members_as_percent_of_their_mean_size": 4.5}, "LDA against r²SCAN+rVV10": {"on_each_member's_sign": {"agree": 6, "disagree": 0}, "on_each_pair's_order": {"agree": 12, "disagree": 0, "too_close_to_tell": 3}, "mean_difference": 0.133, "mean_absolute_difference_as_percent_of_the_mean_size": 5.5, "mean_absolute_difference_in_changes_between_members_as_percent_of_their_mean_size": 5.6}, "HSE06 against r²SCAN+rVV10": {"on_each_member's_sign": {"agree": 6, "disagree": 0}, "on_each_pair's_order": {"agree": 12, "disagree": 0, "too_close_to_tell": 3}, "mean_difference": -0.0833, "mean_absolute_difference_as_percent_of_the_mean_size": 3.4, "mean_absolute_difference_in_changes_between_members_as_percent_of_their_mean_size": 7.3}}}, {"quantity": "the wurtzite phase's C33, in GPa", "methods_and_checks": ["DFT, for one domain at 0 K, from structures that the learned potential PET-MAD proposed. Each functional has its own relaxations. Against measurements, the stiffness of stress-free cells in r²SCAN+rVV10 had errors of −2 to +5% (5 values) in GaN."], "members": [{"member": "Ti", "r²SCAN+rVV10": 356.0, "r²SCAN": 353.0, "PBEsol": 338.0, "LDA": 361.0, "HSE06": 354.0}, {"member": "Zr", "r²SCAN+rVV10": 335.0, "r²SCAN": 331.0, "PBEsol": 316.0, "LDA": 338.0, "HSE06": 331.0}, {"member": "Hf", "r²SCAN+rVV10": 336.0, "r²SCAN": 333.0, "PBEsol": 318.0, "LDA": 340.0, "HSE06": 332.0}, {"member": "Si", "r²SCAN+rVV10": 395.0, "r²SCAN": 390.0, "PBEsol": 373.0, "LDA": 400.0, "HSE06": 390.0}, {"member": "Ge", "r²SCAN+rVV10": 388.0, "r²SCAN": 383.0, "PBEsol": 367.0, "LDA": 394.0, "HSE06": 384.0}, {"member": "Sn", "r²SCAN+rVV10": 366.0, "r²SCAN": 361.0, "PBEsol": 347.0, "LDA": 372.0, "HSE06": 363.0}], "agreement": {"margin": 1.5, "all methods": {"on_each_member's_sign": {"agree": 6, "disagree": 0}, "on_each_pair's_order": {"agree": 14, "disagree": 0, "too_close_to_tell": 1}}, "r²SCAN against r²SCAN+rVV10": {"on_each_member's_sign": {"agree": 6, "disagree": 0}, "on_each_pair's_order": {"agree": 14, "disagree": 0, "too_close_to_tell": 1}, "mean_difference": -4.17, "mean_absolute_difference_as_percent_of_the_mean_size": 1.1, "mean_absolute_difference_in_changes_between_members_as_percent_of_their_mean_size": 3.6}, "PBEsol against r²SCAN+rVV10": {"on_each_member's_sign": {"agree": 6, "disagree": 0}, "on_each_pair's_order": {"agree": 14, "disagree": 0, "too_close_to_tell": 1}, "mean_difference": -19.5, "mean_absolute_difference_as_percent_of_the_mean_size": 5.4, "mean_absolute_difference_in_changes_between_members_as_percent_of_their_mean_size": 6.2}, "LDA against r²SCAN+rVV10": {"on_each_member's_sign": {"agree": 6, "disagree": 0}, "on_each_pair's_order": {"agree": 14, "disagree": 0, "too_close_to_tell": 1}, "mean_difference": 4.83, "mean_absolute_difference_as_percent_of_the_mean_size": 1.3, "mean_absolute_difference_in_changes_between_members_as_percent_of_their_mean_size": 4.5}, "HSE06 against r²SCAN+rVV10": {"on_each_member's_sign": {"agree": 6, "disagree": 0}, "on_each_pair's_order": {"agree": 14, "disagree": 0, "too_close_to_tell": 1}, "mean_difference": -3.67, "mean_absolute_difference_as_percent_of_the_mean_size": 1.0, "mean_absolute_difference_in_changes_between_members_as_percent_of_their_mean_size": 3.9}}}]}